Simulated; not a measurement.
{"formula": "Ba2UZrO6", "space_group": "C2/m", "property": "effective masses", "method": {"name": "r²SCAN+U without spin–orbit coupling or phonons, as the bare bands' conductivity masses, averaged over each edge's carriers at 300 K", "program": "The DFT code and BoltzTraP2 26.3.1"}, "notes": ["A carrier's mass is the harmonic mean over directions.", "The distance to the next band is the least at one k-point, among the states within 0.1 eV of the edge.", "The moments are held in their order, which a real crystal may have lost at 300 K. Another order, even of nearly the same energy, can halve or double a heavy mass.", "Values are capped at 50 mₑ. A heavier mass is only rough, and the interpolation's noise can make it far too light.", "These masses can depend strongly on the U, and with the same U two codes differed by a quarter in one of our tests. Real carriers in such a crystal may hop as small polarons, which are left out.", "In reality an actinide's 5f bands are much changed by spin–orbit coupling and by correlation, which are left out, so the figures for any edge that is made of them are only a rough guide.", "The remaining notes are on the crystal's structure and ground state.", "The ground state's moments on uranium are the spins alone, without the orbital moments that spin–orbit coupling brings. The real moments on uranium, and their order, may be quite different, or they may vanish.", "In our tests on UO₂, CeO₂ and CeF₃, the gap in r²SCAN+U was about 1 to 3 eV too narrow (against the measured gaps in Chen and Kaltsoyannis, J. Phys. Chem. C 126, 11426, 2022; Lukens et al., Chemical Science, 2023; and Itoh et al., Journal of Luminescence, 2009).", "With spin–orbit coupling a gap in r²SCAN+U is usually too narrow, so it needn't be nearer the real one than the gap without.", "r²SCAN+U can choose the wrong magnetic order, or give one to a crystal that really has none."], "caution": "Some of these results are doubtful; see the notes after them.", "values": {"electron_mass_mₑ": 2.9, "electron_masses_by_direction_mₑ": {"along a": 1.4, "along b": 3.3, "normal to the ab plane": 36}, "electron_density_of_states_mass_mₑ": 4.6, "effective_density_of_conduction_states_at_300_K_per_cm3": 2.5e+20, "distance_to_the_next_conduction_band_of_its_spin_eV": 0.0, "hole_mass_mₑ": 8.0, "hole_masses_by_direction_mₑ": {"along b": 4.0, "along a": 8.0, "normal to the ab plane": "over 50"}, "hole_density_of_states_mass_mₑ": 6.8, "effective_density_of_valence_states_at_300_K_per_cm3": 4.4e+20, "distance_to_the_next_valence_band_of_its_spin_eV": 0.35}, "structure": {"cell": {"a": 10.514, "b": 6.084, "c": 6.154, "beta": 125.23}, "sites": [["Ba", "4i", 0.2481, 0, 0.7424], ["U", "2a", 0, 0, 0], ["Zr", "2d", 0, 0.5, 0.5], ["O", "4i", 0.258, 0, 0.1959], ["O", "8j", 0.0351, 0.2562, 0.2954]], "relaxed_in": "r²SCAN+U (U = 1 eV on uranium)", "starting_structure": "a calculated one from the Alexandria database"}, "ground_state": {"method": "r²SCAN+U", "program": "dft", "energy_above_hull_meV_per_atom": 10, "magnetic_order": "antiferromagnetic"}, "notes_on_the_results": {"notes": ["Holes: 4.01 mₑ along b, 7.96 along a and 2200 normal to the ab plane, with a harmonic mean of 7.99. Their density-of-states mass, with all bands and valleys, is 6.76 mₑ. At the edge's own wavevector, the next band of its spin lies 0.46 eV lower. Among the states within 0.1 eV of the edge, that vertical distance falls to about 0.35 eV.", "The magnetic cell is twice as large as the crystal's primitive cell. That folds the bands, so the next band can be the same one, brought from another wavevector."], "on_the_method": {"known_error": "We have no test on magnets or on bands as narrow as its holes', whose masses depend strongly on the functional and the U, and whose real carriers often hop as small polarons."}}, "run_times": {"this_property": ["r²SCAN+U single point with band energies, 5 runs (20 atoms, 108 k-points, spin-polarised): from 56 s (bands at 57 k-points) to 2.7 min (bands at 320 k-points) on 16 vCPUs (Intel Xeon), summing to 9.8 min.", "BoltzTraP2, band interpolation and Boltzmann transport (20 atoms, 16 bands, 408 irreducible k-points): 9 s on 4 vCPUs (Intel Xeon).", "Together these used 2.6 vCPU-hours."]}}